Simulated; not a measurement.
{"material": "InAs₀.₅₆₂₅Sb₀.₄₃₇₅/Zn₀.₅₆₂₅Cd₀.₄₃₇₅S₀.₀₆₂₅Te₀.₉₃₇₅ on InAs₀.₅₆₂₅Sb₀.₄₃₇₅(110)", "family": "junctions between semiconductors of different families", "design": {"substrate": "InAs0.5625Sb0.4375", "face": "110", "first": "InAs0.5625Sb0.4375", "second": "Zn0.5625Cd0.4375S0.0625Te0.9375"}, "junction": "InAs₀.₅₆₂₅Sb₀.₄₃₇₅/Zn₀.₅₆₂₅Cd₀.₄₃₇₅S₀.₀₆₂₅Te₀.₉₃₇₅ on InAs₀.₅₆₂₅Sb₀.₄₃₇₅(110)", "substrate": "InAs0.5625Sb0.4375", "face": "110", "method": "VASP. Each layer is strained to the substrate's lattice and relaxed in r²SCAN+rVV10. Its band edges are HSE06's, plus the shift that spin–orbit coupling gives the valence edge in r²SCAN. A superlattice of the two, relaxed in r²SCAN, lines them up. An alloy's conduction edge is the centre of its lowest unfolded valley. Its valence edge comes from the centre of its cell's three top levels, split again by the standard three-band formula, with its parents' calculated splitting under this strain and the cell's own strength of spin–orbit coupling.", "check_against_measurements": {"summary": "Against 14 measured junctions between families, the barrier for holes missed by 0.38 eV on average and by up to 0.75. Ten have germanium or its tin alloy as one side, six of them from one laboratory, and all ten steps came out too large in size. Only two join a III–V to a II–VI, and both came out about 0.2 eV too small. The other two, with silicon and copper chloride, came out 0.6 eV too small, and silicon-rich layers were left out of these rules after that was seen. Ten were measured on (001), where the offset depends on the interface's make-up, and all were calculated on (110). Barriers for electrons missed by 0.34 on average, their changes were no better than predicting none, and the gaps weren't scored.", "properties": {"barrier for holes": {"bar": "missed, with values 0.38 eV off on average against a bar of 0.34, though its error in a change is 0.17 where predicting no change has 0.49", "least_change_taken_as_resolved": "0.65 eV"}}, "failed": {"barrier for electrons": "an error in a change of 0.34 eV, against a bar of 0.17 and 0.33 for predicting no change"}}, "limits": "The atoms are at rest and the interfaces abrupt. Each layer is taken as coherent and uniform, whether or not it could be grown so. This method's gaps are mostly too small, by up to about 0.3 eV in cubic III–V compounds, 0.5 in cubic II–VI ones and 0.9 in ZnO, so it can close a narrow gap that is really open. Real interfaces between families mix and dope each other, which is left out. Against the centre of the top levels in cells of 256 atoms, in r²SCAN without spin–orbit coupling, an alloy's valence edge was mostly within 0.04 eV, but up to 0.12 too low in alloys of very unlike anions, whose highest, partly localised level lay up to 0.18 above it. The small cell also mixes the valleys, so the conduction edge can lie 0.3 eV above the cell's lowest level, and is then uncertain by about 0.1. A layer has next to no gap, so its conduction edge is in doubt.", "definition": "A barrier is the step in energy that a carrier meets in passing from the first layer into the second, as the mean of the superlattice's two interfaces. For electrons it is the second layer's conduction edge less the first's, and for holes the first layer's valence edge less the second's.", "barriers_eV": {"HSE06": {"electrons": 0.95, "holes": 0.56}, "HSE06 with spin–orbit coupling": {"electrons": 0.95, "holes": 0.493}}, "alignment_as_calculated": "of no ordinary type, since a layer has next to no gap", "first_layer": {"material": "InAs0.5625Sb0.4375", "cell": "one special quasirandom structure of 32 atoms", "unstrained_a_by_Vegards_law_A": 6.279, "mean_strain_in_plane_percent": 0.0, "strain_along_growth_axis_percent": 0.02, "mean_tensile_stress_in_plane_GPa": 0.0, "mean_bond_lengths_A": {"In–As": 2.658, "In–Sb": 2.803}, "band_gap_eV": {"HSE06": 0.19, "HSE06 with spin–orbit coupling": 0.02}, "HSE06_valleys_above_conduction_edge_eV": {"Γ": [0.0], "L": [1.05, 1.05, 1.05, 1.06], "X": [1.74, 1.74, 1.67], "Δ": [1.75, 1.75, 1.68]}, "splitting_of_top_two_valence_bands_from_its_parents_under_this_strain_eV": 0.0, "small_cells_own_highest_level_above_the_valence_edge_eV": 0.04, "structure_before_relaxing": {"cell_A": [[8.88, 0.0, 0.0], [0.0, 12.558, 0.0], [0.0, 0.0, 8.88]], "symbols": ["In", "As", "In", "As", "In", "Sb", "In", "As", "In", "As", "In", "As", "In", "Sb", "In", "Sb", "In", "As", "In", "As", "In", "As", "In", "Sb", "In", "As", "In", "Sb", "In", "Sb", "In", "Sb"], "positions_A": [[0.0, 0.0, 1.11], [0.0, 1.57, 3.33], [2.22, 3.14, 3.33], [2.22, 4.709, 1.11], [0.0, 0.0, 5.55], [0.0, 1.57, 7.77], [2.22, 3.14, 7.77], [2.22, 4.709, 5.55], [0.0, 6.279, 1.11], [0.0, 7.849, 3.33], [2.22, 9.418, 3.33], [2.22, 10.988, 1.11], [0.0, 6.279, 5.55], [0.0, 7.849, 7.77], [2.22, 9.418, 7.77], [2.22, 10.988, 5.55], [4.44, 0.0, 1.11], [4.44, 1.57, 3.33], [6.66, 3.14, 3.33], [6.66, 4.709, 1.11], [4.44, 0.0, 5.55], [4.44, 1.57, 7.77], [6.66, 3.14, 7.77], [6.66, 4.709, 5.55], [4.44, 6.279, 1.11], [4.44, 7.849, 3.33], [6.66, 9.418, 3.33], [6.66, 10.988, 1.11], [4.44, 6.279, 5.55], [4.44, 7.849, 7.77], [6.66, 9.418, 7.77], [6.66, 10.988, 5.55]]}, "structure_after_relaxing": {"cell_A": [[8.88, 0.0, 0.0], [0.0, 12.558, 0.0], [0.0, 0.0, 8.881]], "symbols": ["In", "As", "In", "As", "In", "Sb", "In", "As", "In", "As", "In", "As", "In", "Sb", "In", "Sb", "In", "As", "In", "As", "In", "As", "In", "Sb", "In", "As", "In", "Sb", "In", "Sb", "In", "Sb"], "positions_A": [[0.105, -0.002, 1.216], [0.033, 1.634, 3.288], [2.228, 3.144, 3.321], [2.235, 4.68, 1.153], [-0.0, 0.111, 5.436], [0.024, 1.618, 7.803], [2.3, 3.261, 7.774], [2.237, 4.674, 5.502], [0.006, 6.149, 1.197], [0.037, 7.788, 3.292], [2.234, 9.334, 3.235], [2.245, 11.018, 1.179], [0.11, 6.25, 5.455], [0.041, 7.794, 7.799], [2.22, 9.536, 7.886], [2.238, 11.014, 5.504], [4.342, 0.084, 1.132], [4.409, 1.625, 3.3], [6.656, 3.045, 3.234], [6.645, 4.685, 1.166], [4.433, 0.192, 5.54], [4.4, 1.627, 7.81], [6.564, 3.165, 7.883], [6.647, 4.684, 5.513], [4.435, 6.17, 1.213], [4.406, 7.793, 3.291], [6.65, 9.223, 3.321], [6.644, 11.012, 1.164], [4.334, 6.273, 5.441], [4.402, 7.795, 7.8], [6.663, 9.421, 7.766], [6.637, 11.015, 5.486]]}}, "second_layer": {"material": "Zn0.5625Cd0.4375S0.0625Te0.9375", "cell": "one special quasirandom structure of 32 atoms", "unstrained_a_by_Vegards_law_A": 6.236, "mean_strain_in_plane_percent": 0.69, "strain_along_growth_axis_percent": -0.52, "mean_tensile_stress_in_plane_GPa": 0.7, "mean_bond_lengths_A": {"Cd–S": 2.61, "Cd–Te": 2.817, "Zn–S": 2.383, "Zn–Te": 2.658}, "band_gap_eV": {"HSE06": 1.699, "HSE06 with spin–orbit coupling": 1.463}, "HSE06_valleys_above_conduction_edge_eV": {"Γ": [0.0], "L": [0.84, 0.85, 0.9, 0.92], "X": [1.43, 1.42, 1.28], "Δ": [1.41, 1.42, 1.31]}, "splitting_of_top_two_valence_bands_from_its_parents_under_this_strain_eV": 0.049, "small_cells_own_highest_level_above_the_valence_edge_eV": 0.015, "structure_before_relaxing": {"cell_A": [[8.88, 0.0, 0.0], [0.0, 12.558, 0.0], [0.0, 0.0, 8.783]], "symbols": ["Zn", "Te", "Zn", "Te", "Cd", "Te", "Zn", "Te", "Zn", "Te", "Zn", "Te", "Zn", "Te", "Cd", "Te", "Zn", "Te", "Zn", "Te", "Cd", "Te", "Cd", "Te", "Zn", "S", "Cd", "Te", "Cd", "Te", "Cd", "Te"], "positions_A": [[0.0, 0.0, 1.098], [0.0, 1.57, 3.294], [2.22, 3.14, 3.294], [2.22, 4.709, 1.098], [0.0, 0.0, 5.489], [0.0, 1.57, 7.685], [2.22, 3.14, 7.685], [2.22, 4.709, 5.489], [0.0, 6.279, 1.098], [0.0, 7.849, 3.294], [2.22, 9.418, 3.294], [2.22, 10.988, 1.098], [0.0, 6.279, 5.489], [0.0, 7.849, 7.685], [2.22, 9.418, 7.685], [2.22, 10.988, 5.489], [4.44, 0.0, 1.098], [4.44, 1.57, 3.294], [6.66, 3.14, 3.294], [6.66, 4.709, 1.098], [4.44, 0.0, 5.489], [4.44, 1.57, 7.685], [6.66, 3.14, 7.685], [6.66, 4.709, 5.489], [4.44, 6.279, 1.098], [4.44, 7.849, 3.294], [6.66, 9.418, 3.294], [6.66, 10.988, 1.098], [4.44, 6.279, 5.489], [4.44, 7.849, 7.685], [6.66, 9.418, 7.685], [6.66, 10.988, 5.489]]}, "structure_after_relaxing": {"cell_A": [[8.88, 0.0, 0.0], [0.0, 12.558, 0.0], [0.0, 0.0, 8.773]], "symbols": ["Zn", "Te", "Zn", "Te", "Cd", "Te", "Zn", "Te", "Zn", "Te", "Zn", "Te", "Zn", "Te", "Cd", "Te", "Zn", "Te", "Zn", "Te", "Cd", "Te", "Cd", "Te", "Zn", "S", "Cd", "Te", "Cd", "Te", "Cd", "Te"], "positions_A": [[0.045, 0.024, 1.163], [-0.002, 1.703, 3.193], [2.207, 3.176, 3.251], [2.239, 4.748, 1.128], [0.053, -0.006, 5.423], [0.105, 1.573, 7.775], [2.217, 3.19, 7.737], [2.153, 4.62, 5.476], [0.033, 6.219, 1.144], [0.118, 7.781, 3.269], [2.377, 9.239, 3.202], [2.24, 11.051, 1.237], [0.043, 6.219, 5.425], [0.005, 7.636, 7.682], [2.199, 9.394, 7.744], [2.261, 10.808, 5.334], [4.403, 0.06, 1.144], [4.441, 1.726, 3.204], [6.669, 3.19, 3.242], [6.62, 4.878, 1.23], [4.409, 0.043, 5.451], [4.333, 1.61, 7.775], [6.66, 3.204, 7.731], [6.721, 4.75, 5.365], [4.379, 6.353, 1.284], [4.307, 7.833, 3.144], [6.517, 9.229, 3.196], [6.652, 11.177, 1.14], [4.384, 6.356, 5.29], [4.438, 7.718, 7.789], [6.684, 9.383, 7.758], [6.647, 10.925, 5.438]]}}, "superlattice_before_relaxing": {"cell_A": [[8.88, 0.0, 0.0], [0.0, 12.558, 0.0], [0.0, 0.0, 35.308]], "symbols": ["In", "As", "In", "As", "In", "Sb", "In", "As", "In", "As", "In", "As", "In", "Sb", "In", "Sb", "In", "As", "In", "As", "In", "As", "In", "Sb", "In", "As", "In", "Sb", "In", "Sb", "In", "Sb", "In", "As", "In", "As", "In", "Sb", "In", "As", "In", "As", "In", "As", "In", "Sb", "In", "Sb", "In", "As", "In", "As", "In", "As", "In", "Sb", "In", "As", "In", "Sb", "In", "Sb", "In", "Sb", "Zn", "Te", "Zn", "Te", "Cd", "Te", "Zn", "Te", "Zn", "Te", "Zn", "Te", "Zn", "Te", "Cd", "Te", "Zn", "Te", "Zn", "Te", "Cd", "Te", "Cd", "Te", "Zn", "S", "Cd", "Te", "Cd", "Te", "Cd", "Te", "Zn", "Te", "Zn", "Te", "Cd", "Te", "Zn", "Te", "Zn", "Te", "Zn", "Te", "Zn", "Te", "Cd", "Te", "Zn", "Te", "Zn", "Te", "Cd", "Te", "Cd", "Te", "Zn", "S", "Cd", "Te", "Cd", "Te", "Cd", "Te"], "positions_A": [[0.105, 12.556, 1.216], [0.033, 1.634, 3.288], [2.228, 3.144, 3.321], [2.235, 4.68, 1.153], [8.879, 0.111, 5.436], [0.024, 1.618, 7.803], [2.3, 3.261, 7.774], [2.237, 4.674, 5.502], [0.006, 6.149, 1.197], [0.037, 7.788, 3.292], [2.234, 9.334, 3.235], [2.245, 11.018, 1.179], [0.11, 6.25, 5.455], [0.041, 7.794, 7.799], [2.22, 9.536, 7.886], [2.238, 11.014, 5.504], [4.342, 0.084, 1.132], [4.409, 1.625, 3.3], [6.656, 3.045, 3.234], [6.645, 4.685, 1.166], [4.433, 0.192, 5.54], [4.4, 1.627, 7.81], [6.564, 3.165, 7.883], [6.647, 4.684, 5.513], [4.435, 6.17, 1.213], [4.406, 7.793, 3.291], [6.65, 9.223, 3.321], [6.644, 11.012, 1.164], [4.334, 6.273, 5.441], [4.402, 7.795, 7.8], [6.663, 9.421, 7.766], [6.637, 11.015, 5.486], [0.105, 12.556, 10.098], [0.033, 1.634, 12.169], [2.228, 3.144, 12.202], [2.235, 4.68, 10.034], [8.879, 0.111, 14.317], [0.024, 1.618, 16.684], [2.3, 3.261, 16.655], [2.237, 4.674, 14.383], [0.006, 6.149, 10.079], [0.037, 7.788, 12.174], [2.234, 9.334, 12.116], [2.245, 11.018, 10.06], [0.11, 6.25, 14.336], [0.041, 7.794, 16.68], [2.22, 9.536, 16.767], [2.238, 11.014, 14.386], [4.342, 0.084, 10.013], [4.409, 1.625, 12.181], [6.656, 3.045, 12.115], [6.645, 4.685, 10.047], [4.433, 0.192, 14.421], [4.4, 1.627, 16.691], [6.564, 3.165, 16.764], [6.647, 4.684, 14.394], [4.435, 6.17, 10.094], [4.406, 7.793, 12.173], [6.65, 9.223, 12.203], [6.644, 11.012, 10.045], [4.334, 6.273, 14.322], [4.402, 7.795, 16.681], [6.663, 9.421, 16.647], [6.637, 11.015, 14.367], [0.045, 0.024, 18.926], [8.877, 1.703, 20.955], [2.207, 3.176, 21.014], [2.239, 4.748, 18.89], [0.053, 12.552, 23.185], [0.105, 1.573, 25.537], [2.217, 3.19, 25.5], [2.153, 4.62, 23.238], [0.033, 6.219, 18.906], [0.118, 7.781, 21.031], [2.377, 9.239, 20.964], [2.24, 11.051, 19.0], [0.043, 6.219, 23.188], [0.005, 7.636, 25.444], [2.199, 9.394, 25.507], [2.261, 10.808, 23.096], [4.403, 0.06, 18.906], [4.441, 1.726, 20.967], [6.669, 3.19, 21.005], [6.62, 4.878, 18.993], [4.409, 0.043, 23.214], [4.333, 1.61, 25.537], [6.66, 3.204, 25.494], [6.721, 4.75, 23.128], [4.379, 6.353, 19.047], [4.307, 7.833, 20.907], [6.517, 9.229, 20.959], [6.652, 11.177, 18.902], [4.384, 6.356, 23.053], [4.438, 7.718, 25.551], [6.684, 9.383, 25.521], [6.647, 10.925, 23.201], [0.045, 0.024, 27.698], [8.877, 1.703, 29.728], [2.207, 3.176, 29.787], [2.239, 4.748, 27.663], [0.053, 12.552, 31.958], [0.105, 1.573, 34.31], [2.217, 3.19, 34.273], [2.153, 4.62, 32.011], [0.033, 6.219, 27.679], [0.118, 7.781, 29.804], [2.377, 9.239, 29.737], [2.24, 11.051, 27.772], [0.043, 6.219, 31.96], [0.005, 7.636, 34.217], [2.199, 9.394, 34.279], [2.261, 10.808, 31.869], [4.403, 0.06, 27.679], [4.441, 1.726, 29.74], [6.669, 3.19, 29.778], [6.62, 4.878, 27.766], [4.409, 0.043, 31.986], [4.333, 1.61, 34.31], [6.66, 3.204, 34.266], [6.721, 4.75, 31.9], [4.379, 6.353, 27.82], [4.307, 7.833, 29.68], [6.517, 9.229, 29.732], [6.652, 11.177, 27.675], [4.384, 6.356, 31.825], [4.438, 7.718, 34.324], [6.684, 9.383, 34.294], [6.647, 10.925, 31.974]]}, "superlattice_after_relaxing": {"cell_A": [[8.88, 0.0, 0.0], [0.0, 12.558, 0.0], [0.0, 0.0, 35.308]], "symbols": ["In", "As", "In", "As", "In", "Sb", "In", "As", "In", "As", "In", "As", "In", "Sb", "In", "Sb", "In", "As", "In", "As", "In", "As", "In", "Sb", "In", "As", "In", "Sb", "In", "Sb", "In", "Sb", "In", "As", "In", "As", "In", "Sb", "In", "As", "In", "As", "In", "As", "In", "Sb", "In", "Sb", "In", "As", "In", "As", "In", "As", "In", "Sb", "In", "As", "In", "Sb", "In", "Sb", "In", "Sb", "Zn", "Te", "Zn", "Te", "Cd", "Te", "Zn", "Te", "Zn", "Te", "Zn", "Te", "Zn", "Te", "Cd", "Te", "Zn", "Te", "Zn", "Te", "Cd", "Te", "Cd", "Te", "Zn", "S", "Cd", "Te", "Cd", "Te", "Cd", "Te", "Zn", "Te", "Zn", "Te", "Cd", "Te", "Zn", "Te", "Zn", "Te", "Zn", "Te", "Zn", "Te", "Cd", "Te", "Zn", "Te", "Zn", "Te", "Cd", "Te", "Cd", "Te", "Zn", "S", "Cd", "Te", "Cd", "Te", "Cd", "Te"], "positions_A": [[0.103, 12.553, 1.312], [0.03, 1.682, 3.32], [2.23, 3.187, 3.317], [2.213, 4.632, 1.094], [8.872, 0.126, 5.449], [0.016, 1.638, 7.815], [2.291, 3.285, 7.78], [2.242, 4.704, 5.508], [0.023, 6.126, 1.266], [0.041, 7.822, 3.301], [2.225, 9.373, 3.249], [2.21, 10.993, 1.166], [0.109, 6.272, 5.46], [0.04, 7.818, 7.809], [2.216, 9.564, 7.903], [2.241, 11.041, 5.526], [4.341, -0.036, 1.349], [4.412, 1.66, 3.371], [6.652, 3.094, 3.241], [6.667, 4.711, 1.168], [4.436, 0.22, 5.598], [4.399, 1.66, 7.848], [6.563, 3.197, 7.9], [6.641, 4.716, 5.532], [4.418, 6.1, 1.251], [4.396, 7.819, 3.264], [6.651, 9.256, 3.305], [6.674, 10.994, 1.121], [4.334, 6.316, 5.439], [4.399, 7.824, 7.814], [6.663, 9.446, 7.782], [6.629, 11.027, 5.495], [0.102, 12.582, 10.119], [0.031, 1.67, 12.183], [2.225, 3.188, 12.206], [2.231, 4.713, 10.035], [8.869, 0.166, 14.343], [0.02, 1.55, 16.776], [2.297, 3.172, 16.547], [2.231, 4.722, 14.39], [0.003, 6.18, 10.096], [0.035, 7.801, 12.204], [2.23, 9.35, 12.128], [2.242, 11.041, 10.077], [0.1, 6.311, 14.408], [0.016, 7.784, 16.796], [2.216, 9.472, 16.658], [2.223, 11.057, 14.367], [4.342, 0.107, 10.038], [4.405, 1.66, 12.191], [6.652, 3.08, 12.119], [6.641, 4.721, 10.057], [4.437, 0.21, 14.414], [4.405, 1.58, 16.696], [6.564, 3.096, 16.676], [6.654, 4.718, 14.395], [4.429, 6.205, 10.121], [4.4, 7.802, 12.229], [6.647, 9.232, 12.222], [6.642, 11.03, 10.068], [4.345, 6.315, 14.423], [4.418, 7.796, 16.819], [6.659, 9.432, 16.632], [6.643, 11.042, 14.371], [0.041, -0.001, 18.874], [8.877, 1.667, 20.936], [2.207, 3.135, 21.014], [2.251, 4.79, 18.944], [0.057, 12.545, 23.183], [0.111, 1.558, 25.533], [2.222, 3.17, 25.499], [2.147, 4.587, 23.235], [0.008, 6.234, 18.89], [0.109, 7.756, 21.052], [2.385, 9.205, 20.967], [2.274, 11.068, 19.011], [0.044, 6.196, 23.199], [0.01, 7.616, 25.443], [2.202, 9.379, 25.491], [2.258, 10.796, 23.08], [4.402, 0.164, 18.697], [4.439, 1.697, 20.891], [6.667, 3.149, 20.987], [6.598, 4.843, 18.968], [4.404, 0.037, 23.162], [4.334, 1.587, 25.506], [6.663, 3.181, 25.478], [6.727, 4.717, 23.104], [4.385, 6.421, 19.035], [4.317, 7.818, 20.953], [6.517, 9.217, 20.962], [6.617, 11.166, 18.888], [4.385, 6.309, 23.07], [4.44, 7.704, 25.536], [6.689, 9.362, 25.491], [6.647, 10.926, 23.186], [0.046, 0.002, 27.681], [8.881, 1.672, 29.712], [2.213, 3.134, 29.774], [2.245, 4.725, 27.659], [0.066, 12.505, 31.93], [0.123, 1.603, 34.246], [2.213, 3.257, 34.371], [2.159, 4.57, 32.002], [0.038, 6.195, 27.671], [0.122, 7.766, 29.782], [2.384, 9.223, 29.72], [2.242, 11.034, 27.758], [0.056, 6.158, 31.896], [0.042, 7.622, 34.131], [2.2, 9.462, 34.361], [2.275, 10.773, 31.871], [4.403, 0.046, 27.654], [4.446, 1.691, 29.729], [6.673, 3.154, 29.758], [6.624, 4.852, 27.75], [4.404, 0.032, 32.002], [4.332, 1.645, 34.318], [6.681, 3.256, 34.312], [6.722, 4.714, 31.876], [4.383, 6.333, 27.791], [4.314, 7.823, 29.635], [6.525, 9.22, 29.694], [6.653, 11.161, 27.638], [4.375, 6.299, 31.735], [4.412, 7.706, 34.198], [6.695, 9.337, 34.244], [6.642, 10.91, 31.938]]}, "run_times": ["r²SCAN+rVV10 relaxation of a strained layer in VASP, 2 runs (32 atoms): 2,974 to 4,090 s each on 16 vCPUs (AMD EPYC).", "r²SCAN and HSE06 levels of a strained layer in VASP, 2 runs (32 atoms): 2,314 to 2,322 s each on 16 vCPUs (AMD EPYC).", "r²SCAN levels of a strained layer, without and with spin–orbit coupling, in VASP, 2 runs (32 atoms): 802 to 1,785 s each on 16 vCPUs (AMD EPYC).", "r²SCAN relaxation of the superlattice in VASP, 2 runs (128 atoms): 2,199 to 4,549 s each on 60 vCPUs (AMD EPYC)."]}